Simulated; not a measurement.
{"title": "Infrared bands before and after a step. Co-reactant's ligand exchange, on α-cristobalite SiO₂(101) with 4.9 single silanols per nm²: first HfCl₄ binds at O–H and loses Cl as HCl; and in this step iPrOH replaces the grafted group's Cl with OiPr, releasing HCl", "sort": "co-reactant's ligand exchange", "process": "Steps of this sort occur in a co-reactant's half-cycle of atomic layer deposition. These molecules and this surface are one of many combinations that were calculated for comparison, and need not be a working process.", "equation": "O–HfCl₃* + iPrOH → O–HfCl₂(OiPr)* + HCl", "notation": "A star marks what is bound to the surface. The atoms before a grafted atom count the surface's hydrogens that its ligands have taken, and it may be bonded to more.", "surface": "α-cristobalite SiO₂(101) with 4.9 single silanols per nm², carrying the product of O–H* + HfCl₄ → O–HfCl₃* + HCl. Its Hf atom is bonded to one O and one OH of the face's own", "molecules": ["HfCl₄, hafnium tetrachloride", "iPrOH, isopropanol", "HCl, hydrogen chloride"], "series": [{"series": "on α-cristobalite SiO₂(101) with 4.9 single silanols per nm²: first MCl₄ binds at O–H and loses Cl as HCl; and in this step iPrOH replaces the grafted group's Cl with OiPr, releasing HCl", "what_changes": "the central atom M", "here": "Hf"}, {"series": "on α-cristobalite SiO₂(101) with 4.9 single silanols per nm²: first HfL₄ binds at O–H and loses L as HL; and in this step iPrOH replaces the grafted group's L with OiPr, releasing HL", "what_changes": "the ligand L", "here": "Cl"}, {"series": "on α-cristobalite SiO₂(101) with 4.9 single silanols per nm²: first HfCl₄ binds at O–H and loses Cl as HCl; and in this step HY replaces the grafted group's Cl with Y, releasing HCl", "what_changes": "the molecule HY", "here": "iPrOH"}], "method": {"structures": "The slab was cut from the bulk crystal, with two sheets of tetrahedra. Its lowest layers are held at the bulk's places, and their cut bonds are capped with H. Its top was annealed with the learned potential PET-MAD-S 1.6, and r²SCAN+rVV10 then chose among several forms. The cell has r²SCAN+rVV10's own lattice constants. A learned potential (or in a few steps a rule) proposed the step's product, and r²SCAN+rVV10 in our DFT code relaxed it and the surface before the step. Lower forms may exist. The periodic cell is 12.86 by 12.86 Å at 99°, with about 10 Å of vacuum along z. For this record each method relaxed all but the 40 held atoms again, in that same cell, by our quasi-Newton optimiser on VASP's forces, to 0.015 eV/Å unless a doubt says otherwise.", "dft": "Plane-wave PAW DFT in VASP 6.6.1, with a cutoff of 520 eV, the Γ point alone, Gaussian smearing of 0.01 eV, a dipole correction, and no spin unless a note says so. A value is r²SCAN+rVV10's unless it names another method.", "vibrations": "Each method's force constants are from central differences of its forces, at ±0.03 Å, or ±0.015 Å for an H on C, N, O, F or another H. Only the atoms whose positions are listed move: the added and the reacting groups, some other groups whose bond to H the step stretches, shortens or turns, and some of the atoms that hold them. The others are held in place, and atoms that a translation of the slab relates share their constants.", "bands": "A band gathers nearby modes with one assignment, and gives their summed intensity and their mean wavenumber, weighted by the intensities of r²SCAN+rVV10's modes. Another method's modes, and those with every moving H replaced by D, are matched by overlap, and left out where that is poor. Modes under 300 cm⁻¹ aren't given, nor the slab's own, nor most that are dark because like groups move out of phase. A band's coupling is the kinetic energy that the held neighbours would have as free masses, as a share of its own. It's stated from 4%, where the band is less sure, and the band is left out from 8%, or from 30% for a ligand's own motion. Some that are given still lie among the slab's own phonons, and would mix with them.", "assignments": "Our code makes the assignments, by each bond's share of the potential energy and the bends' kinetic energies. Shares are rough for bends, and for bonds in a ring or a bridge, so a name with a share under half is unsure too. “On” lists a group's bonded neighbours, and a dash says nothing of a bond's order. Symmetric and antisymmetric compare a bridge's bonds to like atoms, and otherwise the like bonds of the atom that is named first. A skeletal bend changes the directions of the named atom's bonds to heavy atoms. Its share is scaled down above 1100 cm⁻¹, where such motion is mostly recoil. A group is called hydrogen-bonded if its H points towards a C, N, O or F within 2.2 Å, and weakly so within 2.6 Å. Those limits are 2.3 and 2.9 Å for a heavier chalcogen or halogen, and 1.8 and 2.05 Å for a hydride. A force constant is the Cartesian one between the bond's two atoms, along the bond, and not a valence one.", "intensities": "An intensity is the usual double-harmonic one, per mole of cells, for only the named directions of the field. The normal one is from the slope of the whole cell's dipole, so it includes the slab's screening, and is that for a field in the vacuum. That slope is found from the forces in fields of ±0.1 V/Å in PBEsol, and otherwise from the displacements. The in-plane one sums both directions, from PBEsol's Born charges by perturbation theory, with no dipole correction. These are rough on so few k-points, and what their sum misses zero by is taken off the slab's own heavy atoms. ", "anharmonicity": "“With anharmonicity” is an estimate for stretches of H, which takes each bond as a Morse oscillator whose exponent is from DFT's forces at ±0.06 Å, with one exponent for all of a carbon's H. It's rough for hydrogen-bonded groups."}, "known_errors": ["Against 27 measured bands of groups on oxides and nitrides, mostly as powders or films, r²SCAN+rVV10's wavenumbers (with anharmonicity for stretches of H, and otherwise harmonic) are a median 1.5% off, or 27 cm⁻¹, with 11 too high. 25 are within 6%, and the worst is 9% off. Of 24 differences of 20 cm⁻¹ or more between like bands, 19 have the right sign, and their median error is 60%. 2 more measured bands couldn't be matched with a calculated one. 1 hadn't finished, and couldn't turn the verdict. That missed our marks, which were a median of 2.5%, nine in ten within 6%, four signs in five, and differences to 50%.", "Intensities weren't checked on surfaces. In 21 measured bands of 8 small gases, r²SCAN+rVV10's are a median 18% off, and lie between 0.7 and 1.6 times the measured ones, which are themselves unsure by 10 to 20%.", "The former's intensities of over 10 km/mol changed by a median of under 1% (at most 87%).", "The former's intensities of over 10 km/mol changed by a median 3% (at most 25%).", "Wavenumbers are unscaled, and are for this one structure at rest, with its periodic images moving in phase. Overtones, Fermi resonances, line widths, temperature, other conformers and sites, and coupling to groups that are held are all left out."], "before_the_step": {"moving_atoms": "HfSi₄H₃O₄Cl₃", "modes_given": "12 of 45", "bands": [{"assignment": "O–H stretch of weakly hydrogen-bonded OH on Si", "at": "O106", "modes": 1, "harmonic_per_cm": {"r²SCAN+rVV10": 3783, "rev-vdW-DF2": 3642, "PBEsol": 3611}, "with_anharmonicity_per_cm": 3591, "harmonic_with_D_per_cm": 2756, "bond_Å": {"r²SCAN+rVV10": 0.963, "rev-vdW-DF2": 0.974, "PBEsol": 0.977}, "force_constant_eV_per_Å2": 49.5, "hydrogen_bond": "2.48 Å from H to O"}, {"assignment": "O–H stretch of hydrogen-bonded OH on Si", "at": "O105", "modes": 1, "harmonic_per_cm": {"r²SCAN+rVV10": 3634, "rev-vdW-DF2": 3487, "PBEsol": 3441}, "with_anharmonicity_per_cm": 3417, "harmonic_with_D_per_cm": 2647, "bond_Å": {"r²SCAN+rVV10": 0.969, "rev-vdW-DF2": 0.981, "PBEsol": 0.985}, "force_constant_eV_per_Å2": 45.3, "hydrogen_bond": "2.26 Å from H to Cl"}, {"assignment": "O–H stretch of hydrogen-bonded OH on Hf and Si", "at": "O104", "modes": 1, "harmonic_per_cm": {"r²SCAN+rVV10": 3537, "rev-vdW-DF2": 3392, "PBEsol": 3267}, "with_anharmonicity_per_cm": 3326, "harmonic_with_D_per_cm": 2576, "normal_intensity_km_per_mol": {"r²SCAN+rVV10": 0.4, "rev-vdW-DF2": 1.0, "PBEsol": 4.1}, "bond_Å": {"r²SCAN+rVV10": 0.978, "rev-vdW-DF2": 0.99, "PBEsol": 0.998}, "force_constant_eV_per_Å2": 42.9, "hydrogen_bond": "2.15 Å from H to O"}, {"assignment": "bend of OH on Hf and Si", "at": "O104", "modes": 1, "harmonic_per_cm": {"r²SCAN+rVV10": 1131, "rev-vdW-DF2": 1118, "PBEsol": 1143}, "harmonic_with_D_per_cm": 870, "normal_intensity_km_per_mol": {"r²SCAN+rVV10": 110, "rev-vdW-DF2": 88, "PBEsol": 82}, "in_plane_intensity_km_per_mol": {"PBEsol": 89}}, {"assignment": "Si–O stretch of O on Hf and Si", "at": "O98", "share_percent": 53, "mixed_with": "Hf–O stretch of O on Hf and Si (26%)", "modes": 1, "harmonic_per_cm": {"r²SCAN+rVV10": 1030, "rev-vdW-DF2": 998, "PBEsol": 1009}, "harmonic_with_D_per_cm": 1032, "normal_intensity_km_per_mol": {"r²SCAN+rVV10": 360, "rev-vdW-DF2": 350, "PBEsol": 350}, "bond_Å": {"r²SCAN+rVV10": 1.62, "rev-vdW-DF2": 1.631, "PBEsol": 1.629}, "force_constant_eV_per_Å2": 23.5}, {"assignment": "Si–O stretch of OH on Si", "at": "O105 O106", "share_percent": 70, "mixed_with": "motion of the slab's own bonds (20%)", "modes": 2, "harmonic_per_cm": {"r²SCAN+rVV10": 983, "rev-vdW-DF2": 957, "PBEsol": 969}, "range_per_cm": [967, 988], "by_field_per_cm": {"normal": 973, "in_plane": 983}, "harmonic_with_D_per_cm": 958, "normal_intensity_km_per_mol": {"r²SCAN+rVV10": 15, "rev-vdW-DF2": 2.4, "PBEsol": 3.9}, "in_plane_intensity_km_per_mol": {"PBEsol": 160}, "bond_Å": {"r²SCAN+rVV10": 1.615, "rev-vdW-DF2": 1.629, "PBEsol": 1.623}, "force_constant_eV_per_Å2": 28.7}, {"assignment": "bend of OH on Si", "at": "O105", "share_percent": 58, "mixed_with": "Si–O stretch of OH on Si (27%)", "modes": 1, "harmonic_per_cm": {"r²SCAN+rVV10": 911, "rev-vdW-DF2": 895, "PBEsol": 908}, "normal_intensity_km_per_mol": {"r²SCAN+rVV10": 59, "rev-vdW-DF2": 63, "PBEsol": 57}, "in_plane_intensity_km_per_mol": {"PBEsol": 200}}, {"assignment": "bend of OH on Si", "at": "O106", "share_percent": 70, "mixed_with": "Si–O stretch of OH on Si (16%)", "modes": 1, "harmonic_per_cm": {"r²SCAN+rVV10": 874, "rev-vdW-DF2": 858, "PBEsol": 870}}, {"assignment": "Si–O stretch of OH on Hf and Si", "at": "O104", "coupling_percent": 4, "modes": 1, "harmonic_per_cm": {"r²SCAN+rVV10": 830, "rev-vdW-DF2": 800, "PBEsol": 809}, "harmonic_with_D_per_cm": 808, "normal_intensity_km_per_mol": {"r²SCAN+rVV10": 40, "rev-vdW-DF2": 40, "PBEsol": 40}, "in_plane_intensity_km_per_mol": {"PBEsol": 280}, "bond_Å": {"r²SCAN+rVV10": 1.675, "rev-vdW-DF2": 1.688, "PBEsol": 1.685}, "force_constant_eV_per_Å2": 18.7}, {"assignment": "torsion of OH on Si", "at": "O105", "modes": 1, "harmonic_per_cm": {"r²SCAN+rVV10": 509, "rev-vdW-DF2": 501, "PBEsol": 529}, "harmonic_with_D_per_cm": 369}, {"assignment": "antisymmetric Hf–Cl stretch of Cl on Hf", "at": "Cl114 Cl115", "coupling_percent": 13, "modes": 1, "harmonic_per_cm": {"r²SCAN+rVV10": 356, "rev-vdW-DF2": 348, "PBEsol": 348}, "harmonic_with_D_per_cm": 353, "bond_Å": {"r²SCAN+rVV10": 2.367, "rev-vdW-DF2": 2.373, "PBEsol": 2.369}, "force_constant_eV_per_Å2": 12.0}], "strongest_left_out_for_their_coupling": ["torsion of OH on Si", "Hf–Cl stretch of Cl on Hf", "bend of OH on Hf and Si", "skeletal bend at Hf on three Cl and two O"], "agreement": "rev-vdW-DF2's wavenumbers lie a mean 2.7% below r²SCAN+rVV10's, and it agrees on the order of 15 of 15 pairs of bands 20 to 200 cm⁻¹ apart. PBEsol's wavenumbers lie a mean 2.0% below r²SCAN+rVV10's, and it agrees on the order of 15 of 15 pairs of bands 20 to 200 cm⁻¹ apart."}, "after_the_step": {"moving_atoms": "HfSi₄C₃H₁₀O₅Cl₂", "modes_given": "38 of 75", "bands": [{"assignment": "O–H stretch of OH on Si", "at": "O106", "modes": 1, "harmonic_per_cm": {"r²SCAN+rVV10": 3801, "rev-vdW-DF2": 3652, "PBEsol": 3621}, "with_anharmonicity_per_cm": 3612, "harmonic_with_D_per_cm": 2769, "bond_Å": {"r²SCAN+rVV10": 0.962, "rev-vdW-DF2": 0.974, "PBEsol": 0.977}, "force_constant_eV_per_Å2": 49.7}, {"assignment": "O–H stretch of weakly hydrogen-bonded OH on Hf and Si", "at": "O104", "modes": 1, "harmonic_per_cm": {"r²SCAN+rVV10": 3591, "rev-vdW-DF2": 3441, "PBEsol": 3306}, "with_anharmonicity_per_cm": 3388, "harmonic_with_D_per_cm": 2615, "normal_intensity_km_per_mol": {"r²SCAN+rVV10": 0.2, "rev-vdW-DF2": 1.4, "PBEsol": 1.3}, "bond_Å": {"r²SCAN+rVV10": 0.975, "rev-vdW-DF2": 0.987, "PBEsol": 0.996}, "force_constant_eV_per_Å2": 44.2, "hydrogen_bond": "2.23 Å from H to O"}, {"assignment": "O–H stretch of hydrogen-bonded OH on Si", "at": "O105", "modes": 1, "harmonic_per_cm": {"r²SCAN+rVV10": 3565, "rev-vdW-DF2": 3419, "PBEsol": 3386}, "with_anharmonicity_per_cm": 3337, "harmonic_with_D_per_cm": 2598, "bond_Å": {"r²SCAN+rVV10": 0.973, "rev-vdW-DF2": 0.985, "PBEsol": 0.988}, "force_constant_eV_per_Å2": 43.7, "hydrogen_bond": "2.20 Å from H to Cl"}, {"assignment": "antisymmetric C–H stretch of CH₃ on C", "at": "C116 C118", "modes": 4, "harmonic_per_cm": {"r²SCAN+rVV10": 3105, "rev-vdW-DF2": 3019, "PBEsol": 3041}, "range_per_cm": [3094, 3113], "with_anharmonicity_per_cm": 2978, "harmonic_with_D_per_cm": 2300, "normal_intensity_km_per_mol": {"r²SCAN+rVV10": 27, "rev-vdW-DF2": 25, "PBEsol": 24}, "in_plane_intensity_km_per_mol": {"PBEsol": 36}, "bond_Å": {"r²SCAN+rVV10": 1.093, "rev-vdW-DF2": 1.102, "PBEsol": 1.103}, "force_constant_eV_per_Å2": 30.0}, {"assignment": "symmetric C–H stretch of CH₃ on C", "at": "C116 C118", "modes": 2, "harmonic_per_cm": {"r²SCAN+rVV10": 3019, "rev-vdW-DF2": 2942, "PBEsol": 2954}, "with_anharmonicity_per_cm": 2892, "harmonic_with_D_per_cm": 2169, "normal_intensity_km_per_mol": {"r²SCAN+rVV10": 5.9, "rev-vdW-DF2": 4.1, "PBEsol": 1.9}, "in_plane_intensity_km_per_mol": {"PBEsol": 21}, "bond_Å": {"r²SCAN+rVV10": 1.093, "rev-vdW-DF2": 1.102, "PBEsol": 1.103}, "force_constant_eV_per_Å2": 29.9}, {"assignment": "C–H stretch of CH on two C and O", "at": "C117", "modes": 1, "harmonic_per_cm": {"r²SCAN+rVV10": 2997, "rev-vdW-DF2": 2912, "PBEsol": 2915}, "with_anharmonicity_per_cm": 2863, "harmonic_with_D_per_cm": 2207, "normal_intensity_km_per_mol": {"r²SCAN+rVV10": 15, "rev-vdW-DF2": 14, "PBEsol": 15}, "in_plane_intensity_km_per_mol": {"PBEsol": 6.3}, "bond_Å": {"r²SCAN+rVV10": 1.098, "rev-vdW-DF2": 1.107, "PBEsol": 1.11}, "force_constant_eV_per_Å2": 28.4}, {"assignment": "antisymmetric deformation of CH₃ on C", "at": "C116 C118", "modes": 4, "harmonic_per_cm": {"r²SCAN+rVV10": 1477, "rev-vdW-DF2": 1434, "PBEsol": 1414}, "range_per_cm": [1462, 1493], "harmonic_with_D_per_cm": 1062, "normal_intensity_km_per_mol": {"r²SCAN+rVV10": 7.5, "rev-vdW-DF2": 7.4, "PBEsol": 8.6}, "in_plane_intensity_km_per_mol": {"PBEsol": 7.5}}, {"assignment": "umbrella of CH₃ on C", "at": "C116 C118", "modes": 2, "harmonic_per_cm": {"r²SCAN+rVV10": 1386, "rev-vdW-DF2": 1351, "PBEsol": 1331}, "range_per_cm": [1380, 1396], "normal_intensity_km_per_mol": {"r²SCAN+rVV10": 7.8, "rev-vdW-DF2": 6.2, "PBEsol": 5.4}, "in_plane_intensity_km_per_mol": {"PBEsol": 37}}, {"assignment": "bend of CH on two C and O", "at": "C117", "share_percent": 66, "modes": 2, "harmonic_per_cm": {"r²SCAN+rVV10": 1354, "rev-vdW-DF2": 1313, "PBEsol": 1297}, "range_per_cm": [1349, 1358], "harmonic_with_D_per_cm": 1050, "normal_intensity_km_per_mol": {"r²SCAN+rVV10": 0.7, "rev-vdW-DF2": 0.9, "PBEsol": 0.2}, "in_plane_intensity_km_per_mol": {"PBEsol": 9.3}}, {"assignment": "rock of CH₃ on C", "at": "C116 C118", "share_percent": 65, "modes": 1, "harmonic_per_cm": {"r²SCAN+rVV10": 1183, "rev-vdW-DF2": 1150, "PBEsol": 1133}, "harmonic_with_D_per_cm": 1008, "normal_intensity_km_per_mol": {"r²SCAN+rVV10": 0.1, "rev-vdW-DF2": 0.0, "PBEsol": 9.6}}, {"assignment": "C–O stretch of O on C and Hf", "at": "O119", "share_percent": 39, "modes": 1, "harmonic_per_cm": {"r²SCAN+rVV10": 1158, "rev-vdW-DF2": 1128, "PBEsol": 1162}, "bond_Å": {"r²SCAN+rVV10": 1.421, "rev-vdW-DF2": 1.427, "PBEsol": 1.415}, "force_constant_eV_per_Å2": 16.0}, {"assignment": "C–C stretch of CH₃ on C", "at": "C116 C118", "share_percent": 51, "mixed_with": "rock of CH₃ on C (25%)", "modes": 1, "harmonic_per_cm": {"r²SCAN+rVV10": 1151, "rev-vdW-DF2": 1121, "PBEsol": 1127}, "bond_Å": {"r²SCAN+rVV10": 1.517, "rev-vdW-DF2": 1.523, "PBEsol": 1.517}, "force_constant_eV_per_Å2": 18.4}, {"assignment": "bend of OH on Hf and Si", "at": "O104", "modes": 1, "harmonic_per_cm": {"r²SCAN+rVV10": 1101, "rev-vdW-DF2": 1089, "PBEsol": 1125}}, {"assignment": "Si–O stretch of O on Hf and Si", "at": "O98", "share_percent": 30, "mixed_with": "rock of CH₃ on C (23%)", "modes": 1, "harmonic_per_cm": {"r²SCAN+rVV10": 1055, "rev-vdW-DF2": 1024, "PBEsol": 1028}, "bond_Å": {"r²SCAN+rVV10": 1.609, "rev-vdW-DF2": 1.62, "PBEsol": 1.619}, "force_constant_eV_per_Å2": 25.5}, {"assignment": "Si–O stretch of OH on Si", "at": "O106", "share_percent": 77, "mixed_with": "motion of the slab's own bonds (18%)", "modes": 1, "harmonic_per_cm": {"r²SCAN+rVV10": 980, "rev-vdW-DF2": 955, "PBEsol": 970}, "harmonic_with_D_per_cm": 957, "bond_Å": {"r²SCAN+rVV10": 1.614, "rev-vdW-DF2": 1.627, "PBEsol": 1.622}, "force_constant_eV_per_Å2": 29.2}, {"assignment": "bend of OH on Si", "at": "O105", "share_percent": 51, "mixed_with": "Si–O stretch of OH on Si (30%); motion of the slab's own bonds (18%)", "modes": 1, "harmonic_per_cm": {"r²SCAN+rVV10": 978, "rev-vdW-DF2": 966, "PBEsol": 968}, "normal_intensity_km_per_mol": {"r²SCAN+rVV10": 1.0, "rev-vdW-DF2": 0.0, "PBEsol": 0.0}}, {"assignment": "Si–O stretch of OH on Si", "at": "O105", "share_percent": 57, "mixed_with": "bend of OH on Si (19%); motion of the slab's own bonds (17%)", "modes": 1, "harmonic_per_cm": {"r²SCAN+rVV10": 930, "rev-vdW-DF2": 903, "PBEsol": 917}, "harmonic_with_D_per_cm": 938, "bond_Å": {"r²SCAN+rVV10": 1.622, "rev-vdW-DF2": 1.636, "PBEsol": 1.631}, "force_constant_eV_per_Å2": 27.1}, {"assignment": "rock of CH₃ on C", "at": "C116 C118", "share_percent": 69, "mixed_with": "C–C stretch of CH₃ on C (15%)", "modes": 2, "harmonic_per_cm": {"r²SCAN+rVV10": 925, "rev-vdW-DF2": 900, "PBEsol": 887}, "range_per_cm": [924, 939], "harmonic_with_D_per_cm": 701}, {"assignment": "bend of OH on Si", "at": "O106", "share_percent": 69, "modes": 1, "harmonic_per_cm": {"r²SCAN+rVV10": 871, "rev-vdW-DF2": 861, "PBEsol": 873}}, {"assignment": "C–C stretch of CH₃ on C", "at": "C116 C118", "share_percent": 75, "modes": 1, "harmonic_per_cm": {"r²SCAN+rVV10": 868, "rev-vdW-DF2": 846, "PBEsol": 859}, "harmonic_with_D_per_cm": 733, "normal_intensity_km_per_mol": {"r²SCAN+rVV10": 0.0, "rev-vdW-DF2": 0.6, "PBEsol": 0.6}, "bond_Å": {"r²SCAN+rVV10": 1.517, "rev-vdW-DF2": 1.523, "PBEsol": 1.517}, "force_constant_eV_per_Å2": 18.4}, {"assignment": "Si–O stretch of OH on Hf and Si", "at": "O104", "modes": 1, "harmonic_per_cm": {"r²SCAN+rVV10": 843, "rev-vdW-DF2": 813, "PBEsol": 818}, "bond_Å": {"r²SCAN+rVV10": 1.668, "rev-vdW-DF2": 1.681, "PBEsol": 1.68}, "force_constant_eV_per_Å2": 19.8}, {"assignment": "rock of CH₃ on C", "at": "C116 C118", "share_percent": 44, "mixed_with": "Hf–O stretch of O on C and Hf (31%)", "modes": 1, "harmonic_per_cm": {"r²SCAN+rVV10": 561, "rev-vdW-DF2": 546, "PBEsol": 550}, "harmonic_with_D_per_cm": 493}, {"assignment": "torsion of OH on Si", "at": "O105", "modes": 1, "harmonic_per_cm": {"r²SCAN+rVV10": 537, "rev-vdW-DF2": 534, "PBEsol": 555}, "harmonic_with_D_per_cm": 388}, {"assignment": "skeletal bend at CH on two C and O", "at": "C117", "share_percent": 30, "mixed_with": "rock of CH₃ on C (24%); skeletal bend at Hf on two Cl and three O (23%)", "modes": 2, "harmonic_per_cm": {"r²SCAN+rVV10": 458, "rev-vdW-DF2": 443}, "range_per_cm": [437, 469], "by_field_per_cm": {"normal": 469, "in_plane": 450}, "harmonic_with_D_per_cm": 414}, {"assignment": "antisymmetric Hf–Cl stretch of Cl on Hf", "at": "Cl114 Cl115", "share_percent": 49, "mixed_with": "skeletal bend at Hf on two Cl and three O (18%)", "coupling_percent": 13, "modes": 2, "harmonic_per_cm": {"r²SCAN+rVV10": 345, "rev-vdW-DF2": 334, "PBEsol": 327}, "range_per_cm": [338, 346], "harmonic_with_D_per_cm": 335, "bond_Å": {"r²SCAN+rVV10": 2.393, "rev-vdW-DF2": 2.4, "PBEsol": 2.396}, "force_constant_eV_per_Å2": 11.0}], "strongest_left_out_for_their_coupling": ["bend of OH on Hf and Si", "symmetric Hf–Cl stretch of Cl on Hf"], "agreement": "rev-vdW-DF2's wavenumbers lie a mean 2.7% below r²SCAN+rVV10's, and it agrees on the order of 67 of 67 pairs of bands 20 to 200 cm⁻¹ apart. PBEsol's wavenumbers lie a mean 2.4% below r²SCAN+rVV10's, and it agrees on the order of 61 of 64 pairs of bands 20 to 200 cm⁻¹ apart."}, "difference_spectrum": {"about": "r²SCAN+rVV10's harmonic spectrum of the moving groups alone, after the step less before, for a field along the normal, with Gaussian lines 20 cm⁻¹ wide at half height. These are its largest peaks above 1080 cm⁻¹ that come from the bands given, each as the km/mol of one line of the same height. A band that only shifts makes a loss beside a gain, though one of the two can be too low or too weak to be listed. Gases aren't included. Nor are any groups that were held, whose intensities can change by as much or more, as an adsorbate screens or turns them.", "peaks": [{"per_cm": 3802, "mostly": "O–H stretch of OH on Si"}, {"per_cm": 3781, "mostly": "O–H stretch of weakly hydrogen-bonded OH on Si"}, {"per_cm": 3634, "mostly": "O–H stretch of hydrogen-bonded OH on Si"}, {"per_cm": 3565, "mostly": "O–H stretch of hydrogen-bonded OH on Si"}, {"per_cm": 3103, "gain": 24, "mostly": "antisymmetric C–H stretch of CH₃ on C"}, {"per_cm": 2998, "gain": 15, "mostly": "C–H stretch of CH on two C and O"}, {"per_cm": 1477, "gain": 5.8, "mostly": "antisymmetric deformation of CH₃ on C"}, {"per_cm": 1381, "gain": 6.6, "mostly": "umbrella of CH₃ on C"}, {"per_cm": 1158, "mostly": "C–O stretch of O on C and Hf"}, {"per_cm": 1131, "mostly": "bend of OH on Hf and Si"}, {"per_cm": 1101, "mostly": "bend of OH on Hf and Si"}], "held_groups": "By PBEsol's forces in fields of ±0.1 V/Å, and with each bond as a local mode, the held bonds' stretches' summed normal intensity goes from 161 to 198 km/mol for 4 O–H."}, "notes": ["In PBEsol's structure after the step, bonds point up to 25° away from their directions in r²SCAN+rVV10's (most of all C116–H122), so the two methods' values are for different conformers."], "run_times": ["r²SCAN+rVV10 relaxation in VASP, after a rough warm-up in PBEsol, 2 runs (115 to 125 atoms): 1,047 to 2,163 s each on 32 vCPUs (AMD EPYC).", "r²SCAN+rVV10 force constants and dipole derivatives by finite differences in VASP, after a rough warm-up in PBEsol, 17 runs (115 to 125 atoms): 1,103 to 10,712 s each on 32 vCPUs (AMD EPYC, Intel Xeon).", "rev-vdW-DF2 relaxation in VASP, after a rough warm-up in PBEsol, 2 runs (115 to 125 atoms): 2,046 to 3,169 s each on 16 vCPUs (AMD EPYC, Intel Xeon).", "rev-vdW-DF2 force constants and dipole derivatives by finite differences in VASP, after a rough warm-up in PBEsol, 14 runs (115 to 125 atoms): 1,202 to 14,884 s each on 16 vCPUs (AMD EPYC, Intel Xeon).", "PBEsol relaxation in VASP, after a rough warm-up in PBEsol, 2 runs (115 to 125 atoms): 1,551 to 3,187 s each on 16 vCPUs (AMD EPYC).", "PBEsol force constants and dipole derivatives by finite differences in VASP, after a rough warm-up in PBEsol, 14 runs (115 to 125 atoms): 564 to 4,390 s each on 16 vCPUs (AMD EPYC, Intel Xeon).", "PBEsol Born charges by perturbation theory in VASP, after a rough warm-up in PBEsol, 2 runs (115 to 125 atoms): 9,203 to 13,859 s each on 16 vCPUs (AMD EPYC).", "PBEsol forces in two fields along the normal in VASP, after a rough warm-up in PBEsol, 2 runs (115 to 125 atoms): 295 to 435 s each on 16 vCPUs (AMD EPYC)."]}